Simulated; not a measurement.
{"material": "Hf0.5Zr0.5O2 with Y on 6.25% of the cation sites, compensating vacancies on 1.56% of the O sites and uncompensated vacancies on 1.56% of the O sites, stress-free", "series": ["Hf0.5Zr0.5O2 with 2 Y on cation sites, 1 anion vacancy and n uncompensated anion vacancies, in a cell of 32 formula units, stress-free: the number n changes", "Hf0.5Zr0.5O2 with 2 X on cation sites, 1 anion vacancy and 1 uncompensated anion vacancy, in a cell of 32 formula units, stress-free: the element X changes", "Fluorite oxides with 2 Y on cation sites, 1 anion vacancy and 1 uncompensated anion vacancy, in a cell of 32 formula units, stress-free: the host changes"], "method": "Plane-wave PAW DFT in our DFT code, with static nuclei, in a neutral periodic cell of 32 formula units, Hf15Zr15Y2O62. Structures were searched with the learned potential PET-MAD, which also proposed the steps, and relaxed on r²SCAN+rVV10's forces at the k-point (¼, ¼, ¼). Values in r²SCAN, PBEsol and LDA are each relaxed again in that functional, on its own lattice, and HSE06's are single points on the r²SCAN+rVV10 structures. Energies, gaps and charges are taken on four k-points that include Γ, after a search for lower electronic states, which also tries spin in the main method and r²SCAN, and in the others if the gap is narrow. A gap is between the last filled and the first empty level there, a defect's included. The smooth cutoff is centred at 570 eV, or 510 eV in HSE06. The cell's edges are free and its angles held. The polar phase's long axis is a, its polar and spacer layers alternate along b, and its polar axis is c. Space groups are those of the pure oxides. The starting state was tested for a plateau by relaxing its atoms further, towards 0.001 eV/Å, and then its cell if they moved, and any fall of over 0.5 meV per formula unit was kept. The reversed states and any minimum on a route weren't tested so. The cations are in one fixed quasi-random arrangement. Coordinations are Hoppe's effective ones, with their weighted bond lengths. The dopants' and vacancies' sites aren't searched again in the reversed state, so it can differ in energy. Uniform reversal is a climbing elastic band on which the rows of anions along c are held in step, as is the ions' net shift along a and b. The atoms are otherwise free. A barrier is its top over the starting state. That top wasn't tested for a second unstable direction, so a lower way may lie beside it. The polarisation is half the charge that a reversal moves along c, by Berry phases. Those phases, and the images' and the reversed state's energies, are at (¼, ¼, ¼). The steepest slope is the field along c at which the band's own path would run downhill throughout. Nothing is relaxed in a field, so it only estimates the intrinsic coercive field. Real films switch by nuclei and moving walls, at lower fields. The free path holds no atoms, and its barrier depends on the cell's size. It was searched with PET-MAD, on which its way between the saddles rests. The other methods have only the saddle that is highest in the main one. PET-MAD would relax an uncompensated vacancy as a charged one, so it searched with those filled, and DFT refined the summits with them empty. So a path that begins at such a vacancy wasn't looked for.", "known_errors": ["The checks against measurements give mean differences, for r²SCAN+rVV10 unless another method is named. Our marks were set beforehand. A value's is in brackets, and changes between compositions or stresses have to be within 50% of their size, with 80% going the right way.", "The polarisation by the tetragonal route, against spontaneous ones inferred from Y-doped HfO2 films: 12% off on 3 values (mark 20%). This met our marks.", "That polarisation, against √3 times the remanent one of (111) HfO2 films with Ce, Y or Zr: 2.1 times as large on 5 values (mark 20%); the changes are 46% off; 2 of 2 go the right way. This missed our marks. A remanent value counts only the part of a film that is polar and switches.", "The steepest slope of a uniform reversal's energy against its polarisation, on the route where it's least, against the coercive fields along c of (111) HfO2 films with Ce, Y or Zr: 7.7 times as large on 5 values (mark 50%). This missed our marks. Films switch by nuclei and moving walls.", "Barriers have no measured values. Other dopants weren't checked, nor the effects of vacancies or strain.", "VASP's r²SCAN+rVV10 differs by 4% on 22 barriers (of 74 meV per formula unit on average).", "In undoped crystals, on 24 barriers (of 106 meV per formula unit on average), the differences from the RPA are 5% for r²SCAN+rVV10, 7% for r²SCAN, 5% for PBEsol, 9% for LDA and 12% for HSE06.", "The free path is searched twice, the second time harder, and the lower sound one is kept. ", "Our DFT code warns that the Berry phases' mesh is coarse, but 2×2×4 k-points changed 15 polarisations by 0.3% at most.", "Another quasi-random arrangement of the dopants changed 48 uniform barriers by 11% on average, and 37 meV per formula unit at most."], "doubts": ["Some of these results are doubtful; see the notes after them."], "starting_state": {"r²SCAN+rVV10": {"a_b_c_A": [5.264, 5.056, 5.083], "volume_per_cation_site_A3": 33.82, "by_element": {"Y": {"coordination": 6.4, "bond_A": 2.258, "bader_charge_e": 2.24}, "Hf": {"coordination": 6.6, "bond_A": 2.129, "bader_charge_e": 2.72}, "Zr": {"coordination": 6.4, "bond_A": 2.139, "bader_charge_e": 2.61}, "O": {"coordination": 3.4, "bond_A": 2.138, "bader_charge_e": -1.36}}, "mean_anion_shifts_from_fluorite_A": {"tetragonal_along_a": 0.351, "polar_along_c": 0.274, "antipolar_along_c": 0.27}}, "gap_eV": {"r²SCAN+rVV10": 1.39, "HSE06": 1.94}}, "uniform_reversal": {"by the tetragonal structure": {"motion": "The threefold oxygens go back through their fluorite sites, and the same layers end polar.", "barrier_meV_per_formula_unit": null, "polarisation_uC_per_cm2": {"r²SCAN+rVV10": 47.6, "r²SCAN": 45.8, "PBEsol": 48.4, "LDA": 50.3}, "steepest_slope_as_a_field_there_and_back_MV_per_cm": {"r²SCAN": [9.6, 7.0], "PBEsol": [9.4, 7.2], "LDA": [9.0, 7.4]}, "reversed_state's_energy_meV_per_formula_unit": {"r²SCAN+rVV10": 13.2, "r²SCAN": 13.4, "PBEsol": 13.1, "LDA": 12.6}, "no_field": "In r²SCAN+rVV10 the band takes another way, or is too irregular for one.", "r²SCAN+rVV10": {"tetragonal_minimum": "yes", "anions'_mean_travel_against_the_cations_A": 0.528, "effective_charge_of_an_anion_over_that_travel_e": -1.96, "images": {"charge_switched_uC_per_cm2": [0.0, 6.7, 14.8, 25.1, 32.2, 39.5, 45.8, 67.2, 70.0, 74.8, 82.5, 88.7, 95.2], "energy_meV_per_formula_unit": [0.0, 6.5, 22.4, 32.9, 29.6, 21.7, 17.9, 36.3, 73.9, 82.0, 47.5, 19.5, 13.2], "largest_force_left_eV_per_A": 1.43}}, "top": {"r²SCAN+rVV10": {"a_b_c_A": [5.218, 5.103, 5.114], "volume_per_cation_site_A3": 34.04, "by_element": {"Y": {"coordination": 6.4, "bond_A": 2.291, "bader_charge_e": 2.17}, "Hf": {"coordination": 6.3, "bond_A": 2.124, "bader_charge_e": 2.71}, "Zr": {"coordination": 6.4, "bond_A": 2.14, "bader_charge_e": 2.63}, "O": {"coordination": 3.3, "bond_A": 2.139, "bader_charge_e": -1.36}}, "mean_anion_shifts_from_fluorite_A": {"tetragonal_along_a": 0.296, "polar_along_c": -0.169, "antipolar_along_c": -0.165}}, "gap_eV": {"r²SCAN+rVV10": 1.36, "HSE06": 2.0}}}, "with the layers changing roles": {"motion": "The spacer layers turn polar as the polar ones turn into spacers. Halfway is the Pbcn structure, or the tetragonal one where the antipolar shift vanishes.", "barrier_meV_per_formula_unit": {"r²SCAN+rVV10": 43.5, "PBEsol": 42.3, "LDA": 39.5, "HSE06": 41.6}, "polarisation_uC_per_cm2": {"r²SCAN+rVV10": 45.2, "r²SCAN": 43.3, "PBEsol": 46.1, "LDA": 48.3}, "steepest_slope_as_a_field_there_and_back_MV_per_cm": {"PBEsol": [9.9, 12.3], "LDA": [9.0, 11.6]}, "reversed_state's_energy_meV_per_formula_unit": {"r²SCAN+rVV10": 16.1, "r²SCAN": 15.3, "PBEsol": 14.7, "LDA": 15.5}, "no_field": "In r²SCAN+rVV10 and r²SCAN the band takes another way, or is too irregular for one.", "antipolar_shift_near_halfway_A": {"r²SCAN+rVV10": 0.0, "r²SCAN": 0.0, "PBEsol": 0.01, "LDA": 0.01}, "r²SCAN+rVV10": {"anions'_mean_travel_against_the_cations_A": 0.539, "effective_charge_of_an_anion_over_that_travel_e": -1.83, "images": {"charge_switched_uC_per_cm2": [0.0, 5.6, 11.3, 17.2, 26.9, 30.8, 38.8, 46.5, 51.5, 58.4, 65.5, 71.4, 79.7, 86.1, 90.7, 88.3, 90.4], "energy_meV_per_formula_unit": [0.0, 4.5, 15.2, 27.0, 35.5, 34.6, 28.6, 24.9, 26.3, 32.6, 40.5, 43.4, 38.0, 29.4, 25.2, 26.1, 16.1], "largest_force_left_eV_per_A": 0.07}}, "top": {"r²SCAN+rVV10": {"a_b_c_A": [5.228, 5.085, 5.089], "volume_per_cation_site_A3": 33.83, "by_element": {"Y": {"coordination": 6.7, "bond_A": 2.27, "bader_charge_e": 2.24}, "Hf": {"coordination": 6.2, "bond_A": 2.118, "bader_charge_e": 2.72}, "Zr": {"coordination": 6.2, "bond_A": 2.14, "bader_charge_e": 2.62}, "O": {"coordination": 3.2, "bond_A": 2.136, "bader_charge_e": -1.36}}, "mean_anion_shifts_from_fluorite_A": {"tetragonal_along_a": 0.29, "polar_along_c": -0.113, "antipolar_along_c": 0.101}}, "gap_eV": {"r²SCAN+rVV10": 1.5, "HSE06": 2.15}}}, "across the cation planes": {"motion": "The threefold oxygens go on through a plane of cations, by the Pbcm structure. That moves charge the opposite way to the other two routes.", "barrier_meV_per_formula_unit": {"r²SCAN+rVV10": 150.3, "r²SCAN": 162.5, "PBEsol": 152.8, "LDA": 144.5, "HSE06": 185.4}, "polarisation_uC_per_cm2": {"r²SCAN+rVV10": 66.5, "r²SCAN": 67.7, "PBEsol": 66.1, "LDA": 65.9}, "steepest_slope_as_a_field_there_and_back_MV_per_cm": {"r²SCAN+rVV10": [15.9, 15.4], "r²SCAN": [17.1, 16.5], "PBEsol": [16.4, 16.0], "LDA": [17.3, 16.6]}, "reversed_state's_energy_meV_per_formula_unit": {"r²SCAN+rVV10": 9.5, "r²SCAN": 9.8, "PBEsol": 9.1, "LDA": 9.1}, "r²SCAN+rVV10": {"anions'_mean_travel_against_the_cations_A": 0.718, "effective_charge_of_an_anion_over_that_travel_e": -2.02, "images": {"charge_switched_uC_per_cm2": [0.0, 7.3, 17.3, 30.9, 48.1, 67.0, 78.2, 92.4, 109.1, 123.2, 133.1], "energy_meV_per_formula_unit": [0.0, 7.3, 33.4, 78.1, 128.0, 150.1, 142.2, 112.5, 61.2, 21.1, 9.5], "largest_force_left_eV_per_A": 0.08}}, "top": {"r²SCAN+rVV10": {"a_b_c_A": [5.297, 5.015, 4.947], "volume_per_cation_site_A3": 32.85, "by_element": {"Y": {"coordination": 6.3, "bond_A": 2.266, "bader_charge_e": 2.23}, "Hf": {"coordination": 6.0, "bond_A": 2.107, "bader_charge_e": 2.69}, "Zr": {"coordination": 6.0, "bond_A": 2.13, "bader_charge_e": 2.61}, "O": {"coordination": 3.1, "bond_A": 2.113, "bader_charge_e": -1.35}}, "mean_anion_shifts_from_fluorite_A": {"tetragonal_along_a": 0.377, "polar_along_c": 0.619, "antipolar_along_c": 0.618}}, "gap_eV": {"r²SCAN+rVV10": 1.03, "HSE06": 1.64}}}}, "easiest_uniform_route": {"r²SCAN+rVV10": "with the layers changing roles", "PBEsol": "with the layers changing roles", "LDA": "with the layers changing roles", "HSE06": "with the layers changing roles"}, "lowest_free_path_found": {"search": "PET-MAD relaxed 14 paths, towards 3 reversed states. The one that was kept, by its r²SCAN+rVV10 top, began as the route by the tetragonal structure, taken as a moving front. It has 2 high summits in PET-MAD, of which r²SCAN+rVV10 refined 1.", "barrier_meV_per_formula_unit": {"r²SCAN+rVV10": 32.5, "r²SCAN": 32.8, "LDA": 28.0, "HSE06": 30.8}, "note": "Its rows of oxygen are in step at its top, as at a saddle of uniform reversal, though a single atom can lead the motion there. That top is lower than the bands above found.", "r²SCAN+rVV10": {"barrier_eV_per_cell": 1.04, "rows_of_oxygen_at_the_top": {"under a fifth of the way": 0, "on their way": 6, "over four fifths of the way": 2}}, "top": {"r²SCAN+rVV10": {"a_b_c_A": [5.22, 5.081, 5.094], "volume_per_cation_site_A3": 33.77, "by_element": {"Y": {"coordination": 6.9, "bond_A": 2.276, "bader_charge_e": 2.25}, "Hf": {"coordination": 6.3, "bond_A": 2.123, "bader_charge_e": 2.73}, "Zr": {"coordination": 6.3, "bond_A": 2.14, "bader_charge_e": 2.62}, "O": {"coordination": 3.3, "bond_A": 2.139, "bader_charge_e": -1.36}}, "mean_anion_shifts_from_fluorite_A": {"tetragonal_along_a": 0.289, "polar_along_c": -0.124, "antipolar_along_c": -0.104}}, "gap_eV": {"r²SCAN+rVV10": 1.57, "HSE06": 2.25}}}, "changes": {"from": "Hf0.5Zr0.5O2 with Y on 6.25% of the cation sites and compensating vacancies on 1.56% of the O sites, stress-free", "the barrier to uniform reversal with the layers changing roles, in meV per formula unit": {"r²SCAN+rVV10": -5.0, "PBEsol": -3.8, "LDA": -3.1, "HSE06": -4.4, "methods_agree_on_the_sign": "yes among these, but there is no value in r²SCAN"}, "the barrier to uniform reversal across the cation planes, in meV per formula unit": {"r²SCAN+rVV10": 3.6, "r²SCAN": 4.3, "PBEsol": 4.0, "LDA": -1.8, "HSE06": 8.6, "methods_agree_on_the_sign": "too close to tell"}, "the barrier on the lowest free path found, in meV per formula unit": {"r²SCAN+rVV10": -8.4, "r²SCAN": -8.4, "LDA": -5.9, "HSE06": -8.2, "methods_agree_on_the_sign": "yes among these, but there is no value in PBEsol", "note": "The two paths differ in kind, as only one has its rows in step at its top."}, "the polarisation that reverses by the tetragonal structure, in μC/cm²": {"r²SCAN+rVV10": -1.2, "r²SCAN": -1.3, "PBEsol": -1.0, "LDA": -0.9, "methods_agree_on_the_sign": "yes"}, "the polarisation that reverses across the cation planes, in μC/cm²": {"r²SCAN+rVV10": 0.1, "r²SCAN": 0.0, "PBEsol": -0.3, "LDA": -0.5, "methods_agree_on_the_sign": "too close to tell"}}, "r²SCAN+rVV10_structure_at_the_top_with_the_layers_changing_roles": {"cell_A": [[10.456, 0.0, 0.0], [0.0, 10.171, 0.0], [0.0, 0.0, 10.178]], "fractional_positions": {"Y": "0.0038 0.0002 0.0252; 0.2377 0.5040 0.2740", "Hf": "0.0086 0.9982 0.5280; 0.9929 0.2597 0.7785; 0.0116 0.4935 0.5276; 0.9895 0.7573 0.2770; 0.2564 0.2551 0.5249; 0.2561 0.7535 0.5252; 0.5027 0.2451 0.2794; 0.4999 0.2614 0.7763; 0.5136 0.5117 0.0143; 0.5067 0.4955 0.5219; 0.4902 0.7554 0.2780; 0.7422 0.9962 0.7780; 0.7565 0.2542 0.0252; 0.7621 0.2556 0.5293; 0.7576 0.7586 0.0261", "Zr": "0.9908 0.2564 0.2761; 0.0044 0.5038 0.0250; 0.9926 0.7563 0.7747; 0.2379 0.9967 0.2806; 0.2517 0.0012 0.7737; 0.2476 0.2288 0.9989; 0.2423 0.4994 0.7758; 0.2540 0.7590 0.0270; 0.5045 0.0035 0.0281; 0.5048 0.9976 0.5303; 0.4908 0.7569 0.7720; 0.7431 0.9991 0.2783; 0.7372 0.5009 0.2758; 0.7486 0.5032 0.7727; 0.7588 0.7564 0.5253", "O": "0.1607 0.1161 0.1354; 0.0838 0.1089 0.3759; 0.1690 0.1049 0.6182; 0.1106 0.1269 0.8754; 0.0978 0.3721 0.1492; 0.1398 0.3621 0.4083; 0.1083 0.3644 0.6522; 0.1444 0.3727 0.8977; 0.1550 0.6162 0.1141; 0.0813 0.6156 0.3825; 0.1649 0.6066 0.6249; 0.0883 0.6104 0.8697; 0.1109 0.8630 0.1568; 0.1435 0.8692 0.4040; 0.1029 0.8653 0.6471; 0.1477 0.8674 0.8941; 0.4043 0.1671 0.1202; 0.3432 0.1393 0.3857; 0.4107 0.1278 0.6552; 0.3982 0.3834 0.3840; 0.3598 0.3803 0.6469; 0.3930 0.3700 0.9160; 0.4058 0.6267 0.1320; 0.3393 0.6544 0.3782; 0.4131 0.6360 0.6260; 0.3458 0.6358 0.8803; 0.3574 0.8875 0.1482; 0.3954 0.8895 0.3982; 0.3561 0.8770 0.6470; 0.3965 0.8906 0.8940; 0.6508 0.1233 0.1373; 0.5885 0.1045 0.3820; 0.6648 0.1143 0.6304; 0.5857 0.1190 0.8813; 0.5797 0.3782 0.1478; 0.6467 0.3600 0.3954; 0.6068 0.3670 0.6436; 0.6462 0.3743 0.8954; 0.6583 0.6168 0.1259; 0.5824 0.6078 0.3766; 0.6616 0.6105 0.6251; 0.5962 0.6212 0.8754; 0.6021 0.8710 0.1495; 0.6427 0.8633 0.3981; 0.6067 0.8699 0.6511; 0.6420 0.8752 0.9028; 0.8972 0.1484 0.1359; 0.8355 0.1409 0.3845; 0.9187 0.1447 0.6300; 0.8416 0.1369 0.8811; 0.8416 0.3903 0.1449; 0.8929 0.3895 0.3995; 0.8602 0.3847 0.6507; 0.8944 0.3797 0.9007; 0.9097 0.6459 0.1278; 0.8301 0.6476 0.3715; 0.9112 0.6388 0.6268; 0.8415 0.6346 0.8842; 0.8506 0.8831 0.1526; 0.8950 0.8870 0.4003; 0.8541 0.8897 0.6470; 0.8857 0.8768 0.8933"}}, "notes_on_the_results": {"doubts": ["A force of 1.43 eV/Å is left in the top of the route by the tetragonal structure, so its energy isn't given.", "In r²SCAN, the top of the route with the layers changing roles didn't settle, so it has no value there.", "In images of the route with the layers changing roles, our DFT code warned of no_initial_moments.", "In PBEsol no saddle was found near the free path's top, so it has no value there."]}, "run_times": ["tighter r²SCAN+rVV10 relaxations of the phases in our DFT code, 4 runs (94 atoms): 162 to 235 s each on 8 vCPUs (Intel Xeon).", "one route's r²SCAN+rVV10 relaxations and elastic bands in our DFT code, with starts and steps from PET-MAD, 4 runs (94 atoms): 2,003 to 25,462 s each on 8 vCPUs (AMD EPYC, Intel Xeon).", "a search for paths with PET-MAD, and its r²SCAN+rVV10 saddles in our DFT code, 2 runs (94 atoms): 3,909 to 4,967 s each on 16 vCPUs (Intel Xeon).", "r²SCAN+rVV10 single points in our DFT code, with a search for lower electronic states and Bader charges (94 atoms): 3,096 s on 8 vCPUs (AMD EPYC).", "the phases, bands and saddle relaxed again in r²SCAN, in our DFT code, with steps from PET-MAD (94 atoms): 13,257 s on 8 vCPUs (Intel Xeon).", "tighter r²SCAN relaxations of the phases in our DFT code (94 atoms): 508 s on 8 vCPUs (Intel Xeon).", "r²SCAN single points in our DFT code, with a search for lower electronic states (94 atoms): 5,716 s on 8 vCPUs (Intel Xeon).", "the phases, bands and saddle relaxed again in PBEsol, in our DFT code, with steps from PET-MAD (94 atoms): 5,175 s on 8 vCPUs (Intel Xeon).", "tighter PBEsol relaxations of the phases in our DFT code (94 atoms): 739 s on 8 vCPUs (Intel Xeon).", "PBEsol single points in our DFT code, with a search for lower electronic states (94 atoms): 147 s on 8 vCPUs (AMD EPYC).", "the phases, bands and saddle relaxed again in LDA, in our DFT code, with steps from PET-MAD (94 atoms): 4,376 s on 8 vCPUs (AMD EPYC).", "tighter LDA relaxations of the phases in our DFT code (94 atoms): 335 s on 8 vCPUs (Intel Xeon).", "LDA single points in our DFT code, with a search for lower electronic states (94 atoms): 325 s on 8 vCPUs (Intel Xeon).", "HSE06 single points in our DFT code, with a search for lower electronic states (94 atoms): 18,715 s on 16 vCPUs (Intel Xeon).", "r²SCAN+rVV10 single points in our DFT code, with a search for lower electronic states and Berry phases (94 atoms): 2,987 s on 8 vCPUs (AMD EPYC).", "r²SCAN single points in our DFT code, with a search for lower electronic states and Berry phases (94 atoms): 2,330 s on 8 vCPUs (AMD EPYC).", "PBEsol single points in our DFT code, with a search for lower electronic states and Berry phases (94 atoms): 2,454 s on 8 vCPUs (Intel Xeon).", "LDA single points in our DFT code, with a search for lower electronic states and Berry phases (94 atoms): 976 s on 8 vCPUs (AMD EPYC)."]}